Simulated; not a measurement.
{"formula": "NbO(N2H6)F5·H2O", "space_group": "Pnma", "property": "effective masses", "method": {"name": "r²SCAN+rVV10 without spin–orbit coupling or phonons, as the bare bands' conductivity masses, averaged over each edge's carriers at 300 K", "program": "The DFT code and BoltzTraP2 26.3.1"}, "notes": ["A carrier's mass is the harmonic mean over directions.", "The distance to the next band is the least at one k-point, among the states within 0.1 eV of the edge.", "A density-of-states mass gives the effective density of states at 300 K, and can lie under the conductivity mass where a band isn't parabolic.", "Values are capped at 50 mₑ. A heavier mass is only rough, and the interpolation's noise can make it far too light.", "The remaining notes are on the crystal's structure and ground state.", "In a wide-gap oxide of Ti, V, Nb, Ta, Mo or W, the gap in r²SCAN+rVV10 is typically 0 to 15% below the measured edge of absorption, by our tests."], "structure": {"cell": {"a": 9.204, "b": 8.811, "c": 7.504}, "sites": [["N", "8d", 0.0465, 0.0244, 0.0711], ["H", "4c", 0.2714, 0.25, 0.8563], ["H", "4c", 0.3166, 0.25, 0.0586], ["H", "8d", 0.0152, 0.5786, 0.8326], ["H", "8d", 0.0957, 0.5714, 0.1251], ["H", "8d", 0.1258, 0.1004, 0.0221], ["Nb", "4c", 0.1334, 0.25, 0.4737], ["O", "4c", 0.232, 0.25, 0.9777], ["O", "4c", 0.4825, 0.25, 0.1711], ["F", "4c", 0.3323, 0.25, 0.6374], ["F", "8d", 0.073, 0.1, 0.6437], ["F", "8d", 0.2419, 0.0936, 0.3492]], "relaxed_in": "r²SCAN+rVV10", "starting_structure": "a calculated one from the Materials Project"}, "values": {"electron_mass_mₑ": 23, "electron_masses_by_direction_mₑ": {"along b": 12, "along a": 40, "along c": "over 50"}, "electron_density_of_states_mass_mₑ": 14, "effective_density_of_conduction_states_at_300_K_per_cm3": 1.2e+21, "conduction_bottom_at": "Γ", "distance_to_the_next_conduction_band_eV": 0.0, "hole_mass_mₑ": 8.7, "hole_masses_by_direction_mₑ": {"along b": 4.9, "along c": 9.7, "along a": 28}, "hole_density_of_states_mass_mₑ": 9.3, "effective_density_of_valence_states_at_300_K_per_cm3": 7.2e+20, "valence_top_at": "Γ", "distance_to_the_next_valence_band_eV": 0.0}, "ground_state": {"method": "r²SCAN+rVV10", "program": "dft", "energy_above_hull_meV_per_atom": 68, "magnetic_order": "none"}, "notes_on_the_results": {"notes": ["Electrons, whose edge lies at Γ: 11.8 mₑ along b, 40.3 along a and 54 along c, with a harmonic mean of 23.4. Their density-of-states mass, with all bands and valleys, is 13.5 mₑ. At the edge's own wavevector, the next band lies 0.08 eV higher. Among the states within 0.1 eV of the edge, that vertical distance falls to zero."], "on_the_method": {"known_error": "We have no test on crystals of molecules or on bands as narrow as its electrons' and holes', whose masses depend strongly on the functional, and whose real carriers often hop as small polarons."}}, "run_times": {"this_property": ["r²SCAN+rVV10 single point with band energies, 6 runs (72 atoms, 3×3×3 k-mesh): from 15 s (bands at 1 k-point) to 2.4 min (bands at 320 k-points) on 16 vCPUs (Intel Xeon), summing to 7.9 min.", "BoltzTraP2, band interpolation and Boltzmann transport (72 atoms, 20 bands, 195 irreducible k-points): 5 s on 4 vCPUs (AMD EPYC).", "Together these used 2.1 vCPU-hours."]}}